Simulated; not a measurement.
{"formula": "PtBi", "space_group": "P6_3/mmc", "property": "phonon-limited electrical resistivity", "method": {"name": "Harmonic phonons and their coupling to the electrons by linear response in PBEsol, with spin–orbit coupling, and then the Boltzmann equation, whose result our own script scales to the converged plasma energy", "program": "dft", "known_error": "In our tests on 16 heavy metals it gave 0.6 to 1.3 times the measured resistivities, and typically 0.85 times."}, "notes": ["The mesh of phonons stands for a supercell 13 Å wide. The electrons' smearing of 0.4 eV, with which the phonons were calculated, can hide a weak charge-density wave. For the sums over the Fermi surface, the phonons and their coupling were interpolated onto a much denser mesh.", "The resistivity that is given without an axis is the inverse of the conductivity's mean over directions, the mean free path is a mean too, and the plasma energy a root mean square.", "In our tests on 19 superconductors, which were without spin–orbit coupling, λ in PBEsol missed the value inferred from experiment by a factor of 1.4 on average.", "It's in PBEsol since we don't run r²SCAN's linear response with spin–orbit coupling."], "caution": "Some of these results are doubtful; see the notes after them.", "structure": {"cell": {"a": 4.381, "c": 5.539}, "sites": [["Pt", "2a", 0, 0, 0], ["Bi", "2c", "1/3", "2/3", 0.25]], "relaxed_in": "r²SCAN", "starting_structure": "a measured one from the Crystallography Open Database"}, "values": {"resistivity_300K_microohm_cm": 15, "resistivity_by_axis_300K_microohm_cm": {"a": 14, "c": 20}, "resistivity_rise_300K_percent_per_K": 0.34, "resistivity_77K_microohm_cm": 3.4, "resistivity_of_8nm_wire_along_best_of_three_axes_300K_microohm_cm": 25, "current_weighted_mean_free_path_300K_nm": 7.4, "drude_lifetime_300K_fs": 8.0, "electronic_thermal_conductivity_by_wiedemann_franz_300K_W_per_m_K": 48, "plasma_energy_eV": 6.4, "plasma_energy_by_axis_eV": {"a": 6.7, "c": 5.7}, "root_mean_square_fermi_speed_1e6_m_per_s": 0.86, "states_of_both_spins_at_fermi_level_per_eV_per_atom": 0.47, "electron_phonon_coupling_lambda": 0.52, "transport_electron_phonon_coupling": 0.52, "phonon_energy_below_which_half_of_the_transport_coupling_lies_meV": 7.7, "phonon_energy_below_which_half_of_the_resistivity_at_77K_lies_meV": 7.3}, "measured": ["Measured: electron–phonon coupling constant 0.526 (by McMillan's formula from the critical temperature, on a single crystal).", "Measured: electron–phonon coupling constant 0.5264 (single crystal, by McMillan's formula, McMillan relation from measured Tc and calorimetric Debye temperature)."], "ground_state": {"method": "r²SCAN", "program": "dft", "energy_above_hull_meV_per_atom": 0, "magnetic_order": "none"}, "notes_on_the_results": {"notes": ["The values aren't for the structure given, but for the one to which it relaxes again in PBEsol without spin–orbit coupling, where its volume is 1.8% smaller.", "In μΩ cm, the resistivity is 1207 times the transport coupling, λ_tr, over the square of the plasma energy in eV, times 0.99 for how fully 300 K excites the phonons, and times 0.99 for the rest: the current favours the states that scatter least, and the bands change within kT of the Fermi level. The rise with temperature and the value at 77 K are by Ziman's formula, which at 77 K lay 10 to 80% above the full Boltzmann equation in our tests.", "The wire is a square one along a, the best of three directions at right angles, whose walls scatter every electron diffusely. Wires in other directions may differ: in our two tests on cubic metals, they gave up to 7% more in NiAl, and about twice as much in ReO₃.", "The mean free path isn't scaled to the converged plasma energy, and its convergence with the mesh for the Fermi surface wasn't checked. With an eighth of the points on the mesh for the Fermi surface, the resistivity comes out 4% higher, and changes by up to 4% along single directions, and the wire's differs by 6%. The full mesh's density of states is within 3% of the converged one. The phonons' own mesh wasn't refined. The phonons were calculated directly at none of the wavevectors that would double the primitive cell, so an instability there could be missed.", "The remaining notes are on the crystal's structure and ground state.", "Learned potentials relaxed some other structures of this formula and put them higher, and DFT didn't calculate them, so one may still be lower."]}, "run_times": {"this_property": ["PBEsol single point (4 atoms, 108 k-points): 3 s on 4 vCPUs (AMD EPYC).", "PBEsol relaxation, 2 runs (4 atoms): 7 s (567 k-points, 5 steps) and 11 s (2,700 k-points, 4 steps) on 4 vCPUs (AMD EPYC).", "PBEsol+SOC DFPT electron–phonon coupling with its ground state, Boltzmann resistivity and Eliashberg equations (4 atoms, 9×9×9 k-mesh, 3×3×3 q-mesh, 20×20×20 fine k- and q-mesh): 38 min on 60 vCPUs (Intel Xeon).", "Together these used 38 vCPU-hours."]}}